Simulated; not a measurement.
{"formula": "LiAc2WO6", "space_group": "P2_1/c", "property": "Bader charges", "method": {"name": "r²SCAN+U (U = 3 eV on W), with Bader's analysis of the density", "program": "our DFT code", "known_error": "In our tests on over 100 crystals, our DFT code's and VASP's mean charges of an element differed by 0.01 e in the median, and by about 0.3 e at most, in perchlorates, where our DFT code's match a calculation with all the electrons."}, "notes": ["A Bader charge is not an oxidation state: in a salt it's usually smaller, and in an alloy it also counts how the atoms share the space.", "Our own script averages the atoms' charges, and gives any maximum of the density on a bond between two like atoms of a non-metal or metalloid to those atoms.", "The values leave out spin–orbit coupling.", "The remaining notes are on the crystal's structure and ground state.", "The gap in r²SCAN+U may be too narrow, but a U on Mo or W can also open a gap in a crystal that is really a metal.", "The magnetic orders were compared without spin–orbit coupling, which is strong on W, and can change which is lowest.", "r²SCAN+U can choose the wrong magnetic order, or give one to a crystal that really has none.", "A U can give moments to a compound with one d electron that really has none, as it does the metal SrVO₃, and VO₂, whose ions really pair."], "caution": "The crystal's structure or ground state is in some doubt; see the notes after the results.", "values": {"mean_charges_e": {"Li": 0.91, "Ac": 2.29, "W": 2.78, "O": -1.38}, "mean_basin_volumes_Å3": {"Li": 3.0, "Ac": 20.4, "W": 9.2, "O": 13.2}}, "structure": {"cell": {"a": 5.773, "b": 5.661, "c": 9.935, "beta": 125.59}, "sites": [["Li", "2a", 0, 0, 0], ["Ac", "4e", 0.2454, 0.0345, 0.7491], ["W", "2d", 0.5, 0, 0.5], ["O", "4e", 0.1932, 0.2045, 0.467], ["O", "4e", 0.2517, 0.7287, 0.4594], ["O", "4e", 0.3298, 0.001, 0.2601]], "relaxed_in": "r²SCAN+U (U = 3 eV on W)", "starting_structure": "a calculated one from the Alexandria database"}, "ground_state": {"method": "r²SCAN+U", "program": "our DFT code", "energy_above_hull_meV_per_atom": 0, "magnetic_order": "antiferromagnetic"}, "notes_on_the_results": {"notes": ["The remaining notes are on the crystal's structure and ground state.", "The lowest calculated mixture of competing phases rests on the fitted energy of W, with which that metal's compounds are usually off by 0.1 eV for each of its atoms, and seldom by over 0.3. Alloys and other metal-rich compounds of W are left out in r²SCAN+U, and one of them might lower the mixture."]}, "run_times": {"this_property": ["Our DFT code, r²SCAN+U single point with Bader charges (20 atoms, 150 k-points, spin-polarised): 50 s on 16 vCPUs (AMD EPYC)."]}}